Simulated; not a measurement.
{"formula": "NaNF", "space_group": "P2_1/c", "property": "spin–orbit splittings at the band edges", "method": {"name": "r²SCAN with spin–orbit coupling", "program": "dft", "known_error": "In our tests on 11 semiconductors with no atom heavier than tellurium, r²SCAN's split-off energies were typically 5% under the measured ones (in Carrier and Wei, arXiv:cond-mat/0403409), while its gaps are usually too narrow, and its spin splittings have had only one test against measurement (Sakano et al., arXiv:1205.3005)."}, "notes": ["The bands, and so the gap, were made self-consistent with spin–orbit coupling, with no atom moved.", "The crystal has an inversion, which with time reversal keeps every level twofold, so no band's spins are split.", "The remaining notes are on the crystal's structure and ground state.", "The gap in r²SCAN is typically 20 to 30% too narrow, by our tests."], "structure": {"cell": {"a": 8.569, "b": 3.234, "c": 6.359, "beta": 96.13}, "sites": [["Na", "4e", 0.1335, 0.2501, 0.394], ["N", "4e", 0.4425, 0.0649, 0.4727], ["F", "4e", 0.1366, 0.7495, 0.6448]], "relaxed_in": "r²SCAN", "starting_structure": "a calculated one from the Alexandria database"}, "values": {"r²SCAN_gap_without_the_coupling_eV": 4.55, "r²SCAN_gap_with_the_coupling_eV": 4.55, "valence_top_at": "Γ", "conduction_bottom_at": "Γ", "valence_spin_splitting_meV": 0, "valence_spin_splitting_coefficient_α_eV_Å": 0, "conduction_spin_splitting_meV": 0, "conduction_spin_splitting_coefficient_α_eV_Å": 0}, "ground_state": {"method": "r²SCAN", "program": "dft", "energy_above_hull_meV_per_atom": 63, "magnetic_order": "none"}, "notes_on_the_results": {"notes": ["Without the coupling, neither edge is a threefold level that lies clear of the other bands, so no split-off energy is given."]}, "run_times": {"this_property": ["r²SCAN+SOC single point with band energies (12 atoms, 60 k-points, with a search for the band edges over many further k-points): 14 s on 16 vCPUs (Intel Xeon)."]}}